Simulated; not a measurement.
{"formula": "Pd4Cu5", "space_group": "I4/mmm", "property": "relaxed structure and formation energy", "method": {"name": "r²SCAN", "program": "dft", "known_error": "On alloys and other crystals with few anions or none in our tests, it missed measured formation enthalpies by 0.05 eV per atom and volumes by 1.5% on average. Its competing phases and elements may have used any of our builds. Put on one zero, their energies agreed within 0.13 meV per atom in nine of ten, but about one magnetic run in fifty ended in another state."}, "notes": ["A learned potential took the relaxation's first steps, and DFT finished it. No distortion of lower symmetry was looked for, except any that an order of spins or orbitals brings, so the crystal may be unstable against one.", "The hull is built from a list of measured and predicted phases of these elements, in the same method. Most of those were relaxed by a learned potential and then loosely by DFT, which in a few left the potential's cell as it was.", "In our tests the cohesive energies of 22 transition metals missed by 0.4 eV per atom on average, and a compound carries its elements' errors in proportion.", "The states at the Fermi level are averaged over about 0.1 eV.", "A label such as Cu1 counts that element's sites, in the structure's order.", "The formation energy is relative to fcc Pd (ferromagnetic in r²SCAN, unlike the real metal; the moments lower that metal by about 10 meV per Pd atom) and fcc Cu."], "values": {"formation_energy_eV_per_atom": -0.079, "energy_above_hull_meV_per_atom": 42, "cohesive_energy_eV_per_atom": 4.07, "band_gap_eV": 0.0, "states_at_fermi_level_per_eV_per_atom": 0.48, "unenhanced_sommerfeld_coefficient_mJ_per_K2_per_mol_of_atoms": 1.13, "density_g_per_cm3": 10.44, "volume_Å3_per_atom": 13.13, "magnetic_order": "none", "dimensions_of_bonding": 3, "is_polar": false, "nearest_neighbours_Å": {"Cu–Cu": 2.57, "Pd–Cu": 2.62}, "neighbours": {"Pd": "8 Cu (2 at 2.62, 4 at 2.66 and 2 at 2.69 Å) and 4 Pd (2 at 2.64 and 2 at 2.67 Å) [cuboctahedron]", "Cu1": "8 Pd at 2.62 Å and 4 Cu at 2.74 Å [cuboctahedron]", "Cu2": "6 Cu (5 at 2.57 and 1 at 2.74 Å) and 6 Pd (4 at 2.66 and 2 at 2.69 Å) [cuboctahedron]"}, "lowest_mixture_of_other_formulas": [{"formula": "Pd3Cu4", "space_group": "R-3", "share_of_atoms": 0.778, "formation_energy_eV_per_atom": -0.121, "structure_is_from": "Alexandria"}, {"formula": "PdCu", "space_group": "Pm-3m", "share_of_atoms": 0.222, "formation_energy_eV_per_atom": -0.124, "structure_is_from": "the Materials Project"}], "energy_above_that_mixture_meV_per_atom": 42}, "structure": {"cell": {"a": 8.059, "c": 3.64}, "sites": [["Pd", "8h", 0.3341, 0.3341, 0], ["Cu", "2a", 0, 0, 0], ["Cu", "8i", 0.3403, 0, 0]], "relaxed_in": "r²SCAN", "before_relaxation": {"source": "a calculated one from the Alexandria database", "space_group": "I4/mmm", "cell": {"a": 8.188, "c": 3.665}, "sites": [["Pd", "8h", 0.3344, 0.3344, 0], ["Cu", "2a", 0, 0, 0], ["Cu", "8i", 0.3397, 0, 0]]}}, "notes_on_the_results": {"notes": ["Another structure of this formula, one from Alexandria in space group Immm, lies 12 meV per atom below the crystal. That structure has a formation energy of −0.091 eV per atom and 13.1 Å³ per atom, and is listed with 9 atoms in its primitive cell. On its own mesh of k-points, that structure's gap is zero in r²SCAN.", "No lower state came from starting with parallel spins."]}, "run_times": {"relaxation_and_ground_state": ["The learned potential PET-MAD, first guess at the structure, which DFT may not use (9 atoms): 11 s on 4 vCPUs (Intel Xeon).", "r²SCAN single point, 5 runs (9 atoms): from 10 s (81 k-points, spin-polarised) to 21 s (1,029 k-points) on 4 vCPUs (Intel Xeon), summing to 73 s.", "r²SCAN relaxation (9 atoms, 320 k-points, 6 steps): 20 s on 4 vCPUs (Intel Xeon).", "r²SCAN relaxation (9 atoms, 1,029 k-points, 6 steps): 14 s on 16 vCPUs (Intel Xeon).", "r²SCAN single point with band energies (9 atoms, 375 k-points, bands at 229 k-points): 12 s on 16 vCPUs (Intel Xeon).", "Together these used 14 vCPU-minutes."]}}